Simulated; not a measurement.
{"formula": "Sr2TaN3", "space_group": "C2/c", "property": "point defect", "of": {"defect": "interstitial N"}, "method": {"name": "r²SCAN supercell at one k-point, searched from several starting structures in PBEsol, relaxed in VASP, given its energies by single points in our DFT code, corrected for its size, and set against HSE06's band edges", "program": "VASP 6.6.1 for the supercells' structures, with our DFT code for their energies, our DFT code for the band edges and the permittivity, and pydefect 0.10.1 for the correction", "known_error": "This sort of defect wasn't checked systematically, but donors' levels deeper than 0.1 eV were 0.4 eV from measured ones on average, and anion vacancies' 0.6 eV; formation energies were 0.5 eV off for Schottky and Frenkel pairs, nearly all in halides, and a like calculation of neutral oxygen vacancies was 0.8 eV off. All those tests but the oxygen vacancies' had VASP's energies for the supercells, and not our DFT code's. The cells weren't relaxed again in our DFT code, which would usually change the energies only slightly. A capture's relaxation and emission peak are more sensitive to that."}, "notes": ["Charges from +3 to −3 were calculated, in a supercell of 72 atoms whose images lie 10.6 Å apart. There, at one mean-value k-point, away from Γ, VASP relaxed 23 defect structures with PBEsol, and then, with r²SCAN, the best at each charge that the defect held. A relaxation stops, often at its first step in the second functional, once it is predicted to gain under 4 meV more in the first or 8 meV in the second, and that gain is counted. One that runs out of steps may have up to 50 meV left. The size correction (after Kumagai and Oba) uses a static permittivity of 12.4 to 15.8 by axis.", "The remaining notes are on the crystal's structure and ground state.", "The gap in r²SCAN is typically 20 to 30% too narrow, by our tests."], "values": {"host_band_gap_eV": 3.51, "stable_charges": null, "transition_levels": [{"charges": "+3/+2", "above_valence_band_eV": 0.26, "below_conduction_band_eV": 3.26}, {"charges": "+2/+1", "above_valence_band_eV": 0.26, "below_conduction_band_eV": 3.25}, {"charges": "+1/0", "above_valence_band_eV": 1.03, "below_conduction_band_eV": 2.48}, {"charges": "0/-1", "above_valence_band_eV": 2.21, "below_conduction_band_eV": 1.31}, {"charges": "-1/-3", "above_valence_band_eV": 3.13, "below_conduction_band_eV": 0.38}], "formation_energy_with_fermi_level_at_valence_band_top_eV": {"+3": 0.37, "+2": 0.62, "+1": 0.88, "0": null, "-1": 4.12, "-2": 7.65, "-3": 10.38}, "formation_energy_with_fermi_level_in_mid_gap_eV": null, "growth_for_these_energies": {"favours_the_defect": "most", "chemical_potentials_from_elements_at_0_K_eV": {"N": -1.03}, "in_equilibrium_with": ["N₂ gas at 1000 K and 1 bar"]}, "opposite_growth": {"chemical_potentials_from_elements_at_0_K_eV": {"N": -2.63}, "in_equilibrium_with": ["elemental Sr", "solid Ta₂N from the Materials Project"], "adds_to_formation_energy_eV": 1.6}, "unpaired_electrons": {"+3": 0, "+2": 1, "+1": 0, "0": null, "-1": 0, "-3": 0}}, "structure": {"cell": {"a": 6.014, "b": 11.276, "c": 12.593, "beta": 92.23}, "sites": [["Sr", "8f", 0.2309, 0.116, 0.4234], ["Sr", "8f", 0.2445, 0.2013, 0.8594], ["Ta", "8f", 0.2347, 0.4982, 0.3364], ["N", "4e", 0, 0.5822, 0.25], ["N", "4e", 0, 0.9999, 0.25], ["N", "8f", 0.1714, 0.3373, 0.3745], ["N", "8f", 0.2117, 0.0934, 0.0411]], "relaxed_in": "r²SCAN", "starting_structure": "a measured one from the Crystallography Open Database"}, "ground_state": {"method": "r²SCAN", "program": "our DFT code", "energy_above_hull_meV_per_atom": 0, "magnetic_order": "none"}, "notes_on_the_results": {"notes": ["Aligned by the mean electrostatic potential, HSE06's valence-band top lies 0.46 eV below r²SCAN's, and its conduction-band bottom 0.17 eV above r²SCAN's, whose gap is 2.88 eV with the supercell's settings. These values leave out spin–orbit coupling, which hardly changes the ground state's gap. Unless it is said below, a deep level stays put while those edges move, so its depth changes by that edge's shift.", "The formation energies and levels are from single points in our DFT code with r²SCAN, at the same k-point, on the structures that VASP relaxed: the perfect cell's and the defect's at charges of +3, +2, +1, 0, −1, −2 and −3, and also as the trapped hole distorts it. The elements' energies are our DFT code's too, as the chemical potentials are. The structures, the spins, the orbitals that decide which states count and the relaxation that follows a capture are VASP's. So are r²SCAN's own gap and band edges above.", "The level (−1/−3) takes more than one electron at once (negative U), and there the charge −2 lies 0.40 eV higher.", "At a charge of −3, it has 2 Ta at 1.95 to 2.09 Å and 2 Sr at 2.30 to 2.44 Å, and one N atom has moved 0.9 Å away from it. At a charge of −1, it has 1 N at 1.47 Å. At a charge of 0, with one unpaired electron and 82% of the atoms' spin on two N, it has 1 N at 1.37 Å. At a charge of +1, it has 1 N at 1.29 Å. At a charge of +2, with one unpaired electron and 60% of the atoms' spin on two N, it has 1 N at 1.25 Å.", "From its element at 0 K, whatever else that would form, it costs 1.03 eV less.", "That near the valence-band top, and at so high a charge, (+3/+2) and (+2/+1) may not lie in the gap at all, given the error of the correction for the cell's size. The search stops at a charge of +3, though the defect has more electrons to lose. So a level may be missing, and the formation energy too high where the Fermi level is low.", "N₂ is taken as no richer than at 1000 K and 1 bar, and all else is at 0 K. With the Fermi level near enough to the conduction-band bottom its energy is below zero, so it would form until it had pushed the Fermi level back.", "The level (+3/+2) lies inside r²SCAN's own valence band, and would leave the gap if it moved with that edge to HSE06's. The level (+2/+1) lies inside r²SCAN's own valence band, and would leave the gap if it moved with that edge to HSE06's. The charge +2 is stable by only 0.01 eV, which is within this method's error, so it may not be stable at all. Its structure at a charge of +3 isn't described here, and may differ by bonds that are broken or made. Each charge's spin was chosen at a k-point that splits degenerate levels, and in PBEsol unless another came close there, so a higher one may be the true one. Only its likeliest places were calculated, so a lower one may have been missed. Only the nearest neighbours are listed, so longer bonds may be left out. HSE06 often makes so wide a gap too narrow, by a few tenths of an eV or, in the widest, by over 2 eV, so levels may lie further from one edge or both than is given, and one just inside the true gap may be missed. The edges' error also passes into the formation energies of charged states, and of those with a shallow or localised carrier.", "At some charges this defect may be lower with a carrier that traps itself beside it, since such a trap wasn't sought at every charge. So the values that this is likeliest to change aren't given, and the others are for the structures that were found.", "The remaining notes are on the crystal's structure and ground state.", "An estimate puts this formula's other structure higher. It rests on a stored DFT result in our DFT code's r²SCAN+rVV10, shifted by a fit to the scale of our DFT code's r²SCAN. Only the shift depends on a structure that a learned potential relaxed."]}, "run_times": {"this_property": ["Our DFT code, r²SCAN single point, 10 runs: from 11 s (72 atoms, 1 k-point) to 64 s (73 atoms, 1 k-point, spin-polarised, charged cell) on 4 vCPUs, summing to 5.5 min.", "Our DFT code, HSE06 single point with band energies (24 atoms, 24 k-points, bands at 6 k-points): 3.8 min on 16 vCPUs (AMD EPYC).", "Our DFT code, r²SCAN single point with band energies (24 atoms, 50 k-points, bands at 4 k-points): 10 s on 16 vCPUs (AMD EPYC).", "Our DFT code, r²SCAN single point with band energies (24 atoms, 50 k-points, bands at 13 k-points): 24 s on 4 vCPUs (Intel Xeon).", "Our DFT code, r²SCAN DFPT Γ-point phonons, permittivity and Born charges with their ground state (24 atoms, 40 k-points, further k-points of its own for the field's response): 67 s on 16 vCPUs (AMD EPYC).", "pydefect, finite-size charge corrections, 35 runs: 2 to 5 s each on 4 vCPUs, summing to 85 s.", "Its runs, timed or not, include those on the perfect crystal, and any on an element, but not those behind its hull of competing phases."]}}